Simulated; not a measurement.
{"series": "Responses to fields and strains: GaN with n Mg on cation sites and n Ge on cation sites, in a cell of 48 formula units, stress-free", "what_changes": "the number n", "about": "These values are gathered from the members' own records, and the series may have further members that aren't given here. A pair of members is compared in the methods that have both. The methods disagree on it if two put it in opposite orders, each by more than any stated margin, and it's otherwise too close to tell if one is within that margin. Signs are counted likewise. A percentage is null where the mean size is within the margin. Agreement between methods doesn't show that they're right.", "quantities": [{"quantity": "the wurtzite phase's static permittivity along c", "methods_and_checks": ["DFT, for one domain at 0 K, from structures that the learned potential PET-MAD proposed. Each functional has its own relaxations. Against measurements, the static permittivity of stress-free cells in r²SCAN+rVV10 had errors of +0 to +1% (2 values) in GaN."], "members": [{"member": "n = 0 (Ga48N48)", "r²SCAN+rVV10": 10.54, "r²SCAN": 10.63, "PBEsol": 11.19, "LDA": 10.7, "HSE06": 10.28}, {"member": "n = 2 (Ga44Mg2Ge2N48)", "r²SCAN+rVV10": 10.52, "r²SCAN": 10.61, "PBEsol": 11.19, "LDA": 10.71, "HSE06": 10.27}, {"member": "n = 4 (Ga40Mg4Ge4N48)", "r²SCAN+rVV10": 10.65, "r²SCAN": 10.75, "PBEsol": 11.37, "LDA": 10.88, "HSE06": 10.4}, {"member": "n = 6 (Ga36Mg6Ge6N48)", "r²SCAN+rVV10": 10.66, "r²SCAN": 10.75, "PBEsol": 11.41, "LDA": 10.93, "HSE06": 10.39}, {"member": "n = 8 (Ga32Mg8Ge8N48)", "r²SCAN+rVV10": 10.58, "r²SCAN": 10.67, "PBEsol": 11.34, "LDA": 10.86, "HSE06": 10.31}, {"member": "n = 12 (Ga24Mg12Ge12N48)", "r²SCAN+rVV10": 10.51, "r²SCAN": 10.59, "PBEsol": 11.31, "LDA": 10.83, "HSE06": 10.23}], "agreement": {"margin": 0.05, "all methods": {"on_each_member's_sign": {"agree": 6, "disagree": 0}, "on_each_pair's_order": {"agree": 6, "disagree": 0, "too_close_to_tell": 9}}, "r²SCAN against r²SCAN+rVV10": {"on_each_member's_sign": {"agree": 6, "disagree": 0}, "on_each_pair's_order": {"agree": 10, "disagree": 0, "too_close_to_tell": 5}, "mean_difference": 0.09, "mean_absolute_difference_as_percent_of_the_mean_size": 0.9, "mean_absolute_difference_in_changes_between_members_as_percent_of_their_mean_size": 8.5}, "PBEsol against r²SCAN+rVV10": {"on_each_member's_sign": {"agree": 6, "disagree": 0}, "on_each_pair's_order": {"agree": 8, "disagree": 0, "too_close_to_tell": 7}, "mean_difference": 0.725, "mean_absolute_difference_as_percent_of_the_mean_size": 6.9, "mean_absolute_difference_in_changes_between_members_as_percent_of_their_mean_size": 89.0}, "LDA against r²SCAN+rVV10": {"on_each_member's_sign": {"agree": 6, "disagree": 0}, "on_each_pair's_order": {"agree": 7, "disagree": 0, "too_close_to_tell": 8}, "mean_difference": 0.242, "mean_absolute_difference_as_percent_of_the_mean_size": 2.3, "mean_absolute_difference_in_changes_between_members_as_percent_of_their_mean_size": 94.1}, "HSE06 against r²SCAN+rVV10": {"on_each_member's_sign": {"agree": 6, "disagree": 0}, "on_each_pair's_order": {"agree": 9, "disagree": 0, "too_close_to_tell": 6}, "mean_difference": -0.263, "mean_absolute_difference_as_percent_of_the_mean_size": 2.5, "mean_absolute_difference_in_changes_between_members_as_percent_of_their_mean_size": 18.6}}}, {"quantity": "the wurtzite phase's e33, in C/m²", "methods_and_checks": ["DFT, for one domain at 0 K, from structures that the learned potential PET-MAD proposed. Each functional has its own relaxations. This quantity wasn't checked against measurements in GaN."], "members": [{"member": "n = 0 (Ga48N48)", "r²SCAN+rVV10": 0.79, "r²SCAN": 0.73, "PBEsol": 0.75, "LDA": 0.81, "HSE06": 0.77}, {"member": "n = 2 (Ga44Mg2Ge2N48)", "r²SCAN+rVV10": 0.81, "r²SCAN": 0.75, "PBEsol": 0.77, "LDA": 0.84, "HSE06": 0.79}, {"member": "n = 4 (Ga40Mg4Ge4N48)", "r²SCAN+rVV10": 0.82, "r²SCAN": 0.75, "PBEsol": 0.79, "LDA": 0.86, "HSE06": 0.79}, {"member": "n = 6 (Ga36Mg6Ge6N48)", "r²SCAN+rVV10": 0.86, "r²SCAN": 0.79, "PBEsol": 0.83, "LDA": 0.9, "HSE06": 0.83}, {"member": "n = 8 (Ga32Mg8Ge8N48)", "r²SCAN+rVV10": 0.88, "r²SCAN": 0.81, "PBEsol": 0.85, "LDA": 0.92, "HSE06": 0.85}, {"member": "n = 12 (Ga24Mg12Ge12N48)", "r²SCAN+rVV10": 0.95, "r²SCAN": 0.89, "PBEsol": 0.93, "LDA": 1.0, "HSE06": 0.93}], "agreement": {"margin": 0.015, "all methods": {"on_each_member's_sign": {"agree": 6, "disagree": 0}, "on_each_pair's_order": {"agree": 14, "disagree": 0, "too_close_to_tell": 1}}, "r²SCAN against r²SCAN+rVV10": {"on_each_member's_sign": {"agree": 6, "disagree": 0}, "on_each_pair's_order": {"agree": 14, "disagree": 0, "too_close_to_tell": 1}, "mean_difference": -0.065, "mean_absolute_difference_as_percent_of_the_mean_size": 7.6, "mean_absolute_difference_in_changes_between_members_as_percent_of_their_mean_size": 8.6}, "PBEsol against r²SCAN+rVV10": {"on_each_member's_sign": {"agree": 6, "disagree": 0}, "on_each_pair's_order": {"agree": 14, "disagree": 0, "too_close_to_tell": 1}, "mean_difference": -0.0317, "mean_absolute_difference_as_percent_of_the_mean_size": 3.7, "mean_absolute_difference_in_changes_between_members_as_percent_of_their_mean_size": 12.4}, "LDA against r²SCAN+rVV10": {"on_each_member's_sign": {"agree": 6, "disagree": 0}, "on_each_pair's_order": {"agree": 14, "disagree": 0, "too_close_to_tell": 1}, "mean_difference": 0.0367, "mean_absolute_difference_as_percent_of_the_mean_size": 4.3, "mean_absolute_difference_in_changes_between_members_as_percent_of_their_mean_size": 17.1}, "HSE06 against r²SCAN+rVV10": {"on_each_member's_sign": {"agree": 6, "disagree": 0}, "on_each_pair's_order": {"agree": 14, "disagree": 0, "too_close_to_tell": 1}, "mean_difference": -0.025, "mean_absolute_difference_as_percent_of_the_mean_size": 2.9, "mean_absolute_difference_in_changes_between_members_as_percent_of_their_mean_size": 8.6}}}, {"quantity": "the wurtzite phase's d33 with its plane clamped, in pm/V", "methods_and_checks": ["DFT, for one domain at 0 K, from structures that the learned potential PET-MAD proposed. Each functional has its own relaxations. This quantity wasn't checked against measurements in GaN."], "members": [{"member": "n = 0 (Ga48N48)", "r²SCAN+rVV10": 1.96, "r²SCAN": 1.82, "PBEsol": 1.96, "LDA": 1.98, "HSE06": 1.92}, {"member": "n = 2 (Ga44Mg2Ge2N48)", "r²SCAN+rVV10": 2.08, "r²SCAN": 1.94, "PBEsol": 2.09, "LDA": 2.12, "HSE06": 2.03}, {"member": "n = 4 (Ga40Mg4Ge4N48)", "r²SCAN+rVV10": 2.19, "r²SCAN": 2.03, "PBEsol": 2.23, "LDA": 2.27, "HSE06": 2.12}, {"member": "n = 6 (Ga36Mg6Ge6N48)", "r²SCAN+rVV10": 2.39, "r²SCAN": 2.23, "PBEsol": 2.45, "LDA": 2.49, "HSE06": 2.32}, {"member": "n = 8 (Ga32Mg8Ge8N48)", "r²SCAN+rVV10": 2.52, "r²SCAN": 2.35, "PBEsol": 2.59, "LDA": 2.62, "HSE06": 2.44}, {"member": "n = 12 (Ga24Mg12Ge12N48)", "r²SCAN+rVV10": 2.87, "r²SCAN": 2.71, "PBEsol": 2.99, "LDA": 3.01, "HSE06": 2.81}], "agreement": {"margin": 0.05, "all methods": {"on_each_member's_sign": {"agree": 6, "disagree": 0}, "on_each_pair's_order": {"agree": 15, "disagree": 0}}, "r²SCAN against r²SCAN+rVV10": {"on_each_member's_sign": {"agree": 6, "disagree": 0}, "on_each_pair's_order": {"agree": 15, "disagree": 0}, "mean_difference": -0.155, "mean_absolute_difference_as_percent_of_the_mean_size": 6.6, "mean_absolute_difference_in_changes_between_members_as_percent_of_their_mean_size": 3.5}, "PBEsol against r²SCAN+rVV10": {"on_each_member's_sign": {"agree": 6, "disagree": 0}, "on_each_pair's_order": {"agree": 15, "disagree": 0}, "mean_difference": 0.05, "mean_absolute_difference_as_percent_of_the_mean_size": 2.1, "mean_absolute_difference_in_changes_between_members_as_percent_of_their_mean_size": 13.2}, "LDA against r²SCAN+rVV10": {"on_each_member's_sign": {"agree": 6, "disagree": 0}, "on_each_pair's_order": {"agree": 15, "disagree": 0}, "mean_difference": 0.08, "mean_absolute_difference_as_percent_of_the_mean_size": 3.4, "mean_absolute_difference_in_changes_between_members_as_percent_of_their_mean_size": 13.2}, "HSE06 against r²SCAN+rVV10": {"on_each_member's_sign": {"agree": 6, "disagree": 0}, "on_each_pair's_order": {"agree": 15, "disagree": 0}, "mean_difference": -0.0617, "mean_absolute_difference_as_percent_of_the_mean_size": 2.6, "mean_absolute_difference_in_changes_between_members_as_percent_of_their_mean_size": 4.4}}}, {"quantity": "the wurtzite phase's thickness coupling kt², in %", "methods_and_checks": ["DFT, for one domain at 0 K, from structures that the learned potential PET-MAD proposed. Each functional has its own relaxations. This quantity wasn't checked against measurements in GaN."], "members": [{"member": "n = 0 (Ga48N48)", "r²SCAN+rVV10": 1.6, "r²SCAN": 1.4, "PBEsol": 1.5, "LDA": 1.7, "HSE06": 1.6}, {"member": "n = 2 (Ga44Mg2Ge2N48)", "r²SCAN+rVV10": 1.8, "r²SCAN": 1.5, "PBEsol": 1.6, "LDA": 1.8, "HSE06": 1.7}, {"member": "n = 4 (Ga40Mg4Ge4N48)", "r²SCAN+rVV10": 1.9, "r²SCAN": 1.6, "PBEsol": 1.7, "LDA": 2.0, "HSE06": 1.8}, {"member": "n = 6 (Ga36Mg6Ge6N48)", "r²SCAN+rVV10": 2.1, "r²SCAN": 1.8, "PBEsol": 2.0, "LDA": 2.3, "HSE06": 2.1}, {"member": "n = 8 (Ga32Mg8Ge8N48)", "r²SCAN+rVV10": 2.3, "r²SCAN": 2.0, "PBEsol": 2.1, "LDA": 2.5, "HSE06": 2.2}, {"member": "n = 12 (Ga24Mg12Ge12N48)", "r²SCAN+rVV10": 2.9, "r²SCAN": 2.5, "PBEsol": 2.7, "LDA": 3.0, "HSE06": 2.8}], "agreement": {"margin": 0.15, "all methods": {"on_each_member's_sign": {"agree": 6, "disagree": 0}, "on_each_pair's_order": {"agree": 12, "disagree": 0, "too_close_to_tell": 3}}, "r²SCAN against r²SCAN+rVV10": {"on_each_member's_sign": {"agree": 6, "disagree": 0}, "on_each_pair's_order": {"agree": 13, "disagree": 0, "too_close_to_tell": 2}, "mean_difference": -0.3, "mean_absolute_difference_as_percent_of_the_mean_size": 14.3, "mean_absolute_difference_in_changes_between_members_as_percent_of_their_mean_size": 12.2}, "PBEsol against r²SCAN+rVV10": {"on_each_member's_sign": {"agree": 6, "disagree": 0}, "on_each_pair's_order": {"agree": 12, "disagree": 0, "too_close_to_tell": 3}, "mean_difference": -0.167, "mean_absolute_difference_as_percent_of_the_mean_size": 7.9, "mean_absolute_difference_in_changes_between_members_as_percent_of_their_mean_size": 9.8}, "LDA against r²SCAN+rVV10": {"on_each_member's_sign": {"agree": 6, "disagree": 0}, "on_each_pair's_order": {"agree": 13, "disagree": 0, "too_close_to_tell": 2}, "mean_difference": 0.117, "mean_absolute_difference_as_percent_of_the_mean_size": 5.6, "mean_absolute_difference_in_changes_between_members_as_percent_of_their_mean_size": 15.9}, "HSE06 against r²SCAN+rVV10": {"on_each_member's_sign": {"agree": 6, "disagree": 0}, "on_each_pair's_order": {"agree": 12, "disagree": 0, "too_close_to_tell": 3}, "mean_difference": -0.0667, "mean_absolute_difference_as_percent_of_the_mean_size": 3.2, "mean_absolute_difference_in_changes_between_members_as_percent_of_their_mean_size": 9.8}}}, {"quantity": "the wurtzite phase's C33, in GPa", "methods_and_checks": ["DFT, for one domain at 0 K, from structures that the learned potential PET-MAD proposed. Each functional has its own relaxations. Against measurements, the stiffness of stress-free cells in r²SCAN+rVV10 had errors of −2 to +5% (5 values) in GaN."], "members": [{"member": "n = 0 (Ga48N48)", "r²SCAN+rVV10": 404.0, "r²SCAN": 399.0, "PBEsol": 382.0, "LDA": 409.0, "HSE06": 401.0}, {"member": "n = 2 (Ga44Mg2Ge2N48)", "r²SCAN+rVV10": 392.0, "r²SCAN": 387.0, "PBEsol": 370.0, "LDA": 396.0, "HSE06": 390.0}, {"member": "n = 4 (Ga40Mg4Ge4N48)", "r²SCAN+rVV10": 374.0, "r²SCAN": 370.0, "PBEsol": 352.0, "LDA": 377.0, "HSE06": 372.0}, {"member": "n = 6 (Ga36Mg6Ge6N48)", "r²SCAN+rVV10": 360.0, "r²SCAN": 356.0, "PBEsol": 338.0, "LDA": 362.0, "HSE06": 358.0}, {"member": "n = 8 (Ga32Mg8Ge8N48)", "r²SCAN+rVV10": 350.0, "r²SCAN": 346.0, "PBEsol": 329.0, "LDA": 352.0, "HSE06": 349.0}, {"member": "n = 12 (Ga24Mg12Ge12N48)", "r²SCAN+rVV10": 331.0, "r²SCAN": 328.0, "PBEsol": 310.0, "LDA": 331.0, "HSE06": 332.0}], "agreement": {"margin": 1.5, "all methods": {"on_each_member's_sign": {"agree": 6, "disagree": 0}, "on_each_pair's_order": {"agree": 15, "disagree": 0}}, "r²SCAN against r²SCAN+rVV10": {"on_each_member's_sign": {"agree": 6, "disagree": 0}, "on_each_pair's_order": {"agree": 15, "disagree": 0}, "mean_difference": -4.17, "mean_absolute_difference_as_percent_of_the_mean_size": 1.1, "mean_absolute_difference_in_changes_between_members_as_percent_of_their_mean_size": 2.6}, "PBEsol against r²SCAN+rVV10": {"on_each_member's_sign": {"agree": 6, "disagree": 0}, "on_each_pair's_order": {"agree": 15, "disagree": 0}, "mean_difference": -21.7, "mean_absolute_difference_as_percent_of_the_mean_size": 5.9, "mean_absolute_difference_in_changes_between_members_as_percent_of_their_mean_size": 1.6}, "LDA against r²SCAN+rVV10": {"on_each_member's_sign": {"agree": 6, "disagree": 0}, "on_each_pair's_order": {"agree": 15, "disagree": 0}, "mean_difference": 2.67, "mean_absolute_difference_as_percent_of_the_mean_size": 0.7, "mean_absolute_difference_in_changes_between_members_as_percent_of_their_mean_size": 6.3}, "HSE06 against r²SCAN+rVV10": {"on_each_member's_sign": {"agree": 6, "disagree": 0}, "on_each_pair's_order": {"agree": 15, "disagree": 0}, "mean_difference": -1.5, "mean_absolute_difference_as_percent_of_the_mean_size": 0.5, "mean_absolute_difference_in_changes_between_members_as_percent_of_their_mean_size": 4.6}}}]}